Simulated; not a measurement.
{"formula": "AgMg2AlS4", "space_group": "I-42m", "property": "effective masses", "method": {"name": "r²SCAN without spin–orbit coupling or phonons, as the bare bands' conductivity masses, averaged over each edge's carriers at 300 K", "program": "The DFT code and BoltzTraP2 26.3.1", "known_error": "In our tests against HSE06 with spin–orbit coupling, r²SCAN's mean masses were 8% off for the electrons of 12 semiconductors and 13% off for the holes of nine, which were mostly too light."}, "notes": ["A carrier's mass is the harmonic mean over directions.", "The distance to the next band is the least at one k-point, among the states within 0.1 eV of the edge.", "Coordinates of k are in the reciprocal axes of the conventional cell.", "The remaining notes are on the crystal's structure and ground state.", "r²SCAN puts Cu's and Ag's filled d levels too high, so such a compound's gap is typically 0.6 to 1.1 eV too narrow, and can close."], "values": {"electron_mass_mₑ": 0.27, "electron_masses_by_direction_mₑ": {"in the ab plane": 0.27, "along c": 0.28}, "electron_density_of_states_mass_mₑ": 0.27, "effective_density_of_conduction_states_at_300_K_per_cm3": 3.4e+18, "conduction_bottom_at": "Γ", "distance_to_the_next_conduction_band_eV": 0.43, "hole_mass_mₑ": 2.4, "hole_masses_by_direction_mₑ": {"in the ab plane": 1.9, "along c": 5.5}, "hole_density_of_states_mass_mₑ": 5.6, "effective_density_of_valence_states_at_300_K_per_cm3": 3.3e+20, "valence_top_at": "near k = (0.61, 0, 0)", "distance_to_the_next_valence_band_eV": 0.43}, "structure": {"cell": {"a": 5.718, "c": 10.75}, "sites": [["Ag", "2a", 0, 0, 0], ["Mg", "4d", 0, 0.5, 0.25], ["Al", "2b", 0, 0, 0.5], ["S", "8i", 0.2265, 0.2265, 0.3772]], "relaxed_in": "r²SCAN", "starting_structure": "a calculated one, made by putting other elements into a structure from the Materials Project or the Crystallography Open Database and relaxing it with the learned potential PET-OMat"}, "ground_state": {"method": "r²SCAN", "program": "dft", "energy_above_hull_meV_per_atom": 8, "magnetic_order": "none"}, "run_times": {"this_property": ["r²SCAN single point with band energies, 2 runs (8 atoms, 75 k-points): 5 s (bands at 40 k-points) and 17 s (bands at 38 k-points) on 4 vCPUs.", "r²SCAN single point with band energies, 4 runs (8 atoms, 75 k-points): from 10 s (bands at 212 k-points) to 20 s (bands at 320 k-points) on 16 vCPUs, summing to 62 s.", "BoltzTraP2, band interpolation and Boltzmann transport (8 atoms, 5 bands, 504 irreducible k-points): 22 s on 4 vCPUs (AMD EPYC).", "Together these used 19 vCPU-minutes."]}}